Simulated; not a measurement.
{"material": "amorphous SiO₂/largely crystalline HfO₂ with an oxide layer of 50% Cs and 50% Te", "family": "dipole layers between amorphous silica and largely crystalline hafnia", "design": {"dopant": "Te", "codopant": "Cs", "share": 50}, "added_cations_1e14_per_cm2": {"Cs": 3.63, "Te": 3.63}, "method": "Learned potentials made this structure. NEP89 quenched the two films, and PET-MAD relaxed them, and then, with every mass set to 25 u, melted the middle of the stack at 5000 K, held it at 3200 K for 4.5 ps, cooled it to 1400 K in 9 ps and then to 100 K, and relaxed it. r²SCAN at 500 eV (PAW, Γ point, dipole correction) then relaxed it for up to 12 steps, towards 0.12 eV/Å. Atoms tagged 0 stayed where the potentials put them, and those tagged 2 moved as one body. The undoped stacks' and crystalline oxides' values were calculated beforehand in the DFT code, with the same PAW files. A threshold shift is the vacuum step of a blank, which is the same stack with a layer of HfO₂, less this stack's.", "check_against_measurements": "This method missed its check: for six elements, differences between mean shifts were 0.32 V off, where 0.25 was allowed and predicting no change gives 0.44. That supports a large change's direction, and not its size. The other quantities are unchecked. No measured shift was compared for Cs. No measured shift was compared for Te.", "limits": "There is no silicon channel, gate metal or fixed charge, and the layer was put at the interface by hand. The potentials have no explicit long-range electrostatics. PET-MAD's energies favour large dipoles more than r²SCAN's do, so it probably exaggerates differences between layers. The slab's free faces can set its gap. The melt's height is fixed by an assumed volume for each oxide, which the added thickness mostly repeats.", "note": "This is one small glass. Its step scatters from glass to glass by 0.6 to 1.2 V, depending on the layer, so only the mean of many is a prediction. A state's shares are as the DFT code divides it among the atoms, and another division would give other shares.", "zero_of_the_shifts": "The blank only adds HfO₂ to HfO₂, which should shift nothing, yet its vacuum step lies 0.26 ± 0.05 V from that of the stack with no layer, for an unknown cause. So the zero of these shifts is unsure by about that much, and those from the blank were mostly more negative than the measured ones.", "threshold_shift_of_all_cells_V": {"mean": -1.445, "standard_error": 0.093, "cells": 127, "mean_from_the_stack_with_no_layer": -1.183}, "r2SCAN": {"vacuum_step_hafnia_less_silica_eV": -0.189, "slab_gap_eV": 3.346, "highest_filled_state_shares": {"O": 0.95, "Si": 0.0, "Hf": 0.04, "Cs": 0.0, "Te": 0.0}, "lowest_empty_state_shares": {"O": 0.44, "Si": 0.01, "Hf": 0.06, "Cs": 0.03, "Te": 0.45}, "threshold_shift_V": -1.652, "largest_force_left_eV_per_angstrom": 0.139, "dopants": {"Cs": {"effective_coordination_number": 6.59, "oxygen_bond_angstrom": 3.119, "share_of_its_oxygens_on_Si": 0.43, "share_of_its_oxygens_on_Hf": 0.48}, "Te": {"effective_coordination_number": 2.92, "oxygen_bond_angstrom": 1.891, "share_of_its_oxygens_on_Si": 0.17, "share_of_its_oxygens_on_Hf": 0.67}}, "Si_O_Si_bridges": 46, "oxygens_on_one_Si": 4, "O_O_bonds": 0}, "structure_from_the_learned_potentials": {"cell_angstrom": [10.5, 10.5, 30.0], "elements": "O Si O Si O O Si Si O Si O Si O O O O Si O O O O Si Si O O O Si O O O O O Si O O O O Si O O O O Si O O Si Si Si O O O Si O O Si O O O O O O Si Si O O O O O Si Si Si Si O Hf O O Hf O O O Hf Hf O O O Hf O Hf O Hf O O Hf O O O O Hf O O O O O Hf Hf O O Hf Hf O O Hf Hf O Hf O O Hf O O O O O O O O Hf O Hf O Hf O O O O O O Hf O O O Hf Hf Hf Cs Cs Te O O O O O Cs Te O Cs O Te Te O O O", "tags": "001110000111110001010111100110010101011101101011111100110110000000000011112222222112121111212222121111112121222222222121111222211122121211112111111111111111111111", "positions_angstrom": [[10.264, 2.8, 5.332], [2.263, 7.018, 6.877], [4.463, 5.92, 12.352], [7.96, 10.343, 11.946], [4.213, 7.681, 10.455], [3.798, 2.827, 8.122], [10.419, 5.594, 7.372], [8.931, 3.667, 5.841], [3.517, 6.931, 5.874], [5.025, 7.364, 11.84], [5.479, 1.868, 9.769], [4.099, 2.718, 9.714], [7.786, 4.873, 12.123], [4.848, 10.248, 10.962], [2.628, 7.058, 8.457], [5.298, 7.05, 7.698], [6.586, 6.3, 8.29], [8.927, 9.228, 12.443], [7.691, 7.498, 8.355], [8.892, 6.548, 10.475], [1.378, 5.684, 6.694], [2.066, 2.587, 12.022], [5.095, 10.083, 12.588], [9.19, 2.388, 9.788], [0.37, 0.436, 10.702], [4.754, 1.205, 6.18], [3.985, 2.627, 6.517], [7.338, 10.421, 10.375], [2.14, 1.752, 13.414], [5.816, 10.239, 8.151], [1.142, 0.468, 5.963], [4.766, 8.519, 12.914], [9.658, 3.0, 8.403], [4.17, 0.326, 13.662], [2.437, 2.69, 5.969], [2.63, 4.052, 12.436], [10.167, 6.987, 8.149], [7.458, 6.014, 11.041], [4.212, 4.231, 10.309], [6.615, 0.03, 12.895], [7.506, 3.908, 5.055], [1.616, 8.547, 10.479], [5.881, 0.274, 9.762], [3.308, 9.922, 7.273], [0.492, 2.759, 11.691], [5.055, 7.336, 6.11], [0.534, 9.6, 9.834], [9.067, 7.523, 9.184], [6.568, 5.583, 9.745], [8.759, 1.315, 12.086], [9.573, 8.945, 9.678], [3.421, 5.05, 11.463], [1.452, 8.335, 6.369], [1.031, 9.946, 8.369], [2.678, 7.4, 10.014], [2.928, 2.08, 10.709], [5.306, 8.948, 5.887], [2.288, 6.048, 10.844], [6.618, 7.266, 11.642], [5.923, 6.235, 5.245], [10.247, 4.506, 8.555], [1.723, 9.815, 6.947], [6.281, 4.722, 5.816], [6.855, 5.044, 7.305], [4.933, 3.802, 5.888], [8.547, 2.899, 7.224], [9.44, 5.187, 6.151], [0.447, 2.175, 7.818], [0.943, 2.064, 6.248], [4.836, 10.209, 6.845], [3.373, 1.467, 14.495], [9.925, 1.714, 11.062], [9.392, 8.168, 19.193], [2.707, 7.22, 17.794], [0.625, 6.449, 24.882], [0.62, 8.891, 24.943], [9.375, 2.503, 24.52], [2.371, 6.498, 22.923], [4.121, 6.448, 24.88], [2.372, 1.25, 22.939], [2.371, 7.744, 24.512], [4.37, 3.999, 19.329], [7.655, 2.575, 21.175], [9.371, 9.223, 23.13], [7.63, 7.877, 21.03], [5.874, 2.503, 24.521], [2.44, 4.299, 19.901], [5.875, 1.335, 20.76], [0.794, 7.856, 20.878], [2.305, 6.248, 20.741], [5.869, 6.502, 22.922], [3.61, 7.283, 19.613], [0.624, 5.085, 23.405], [2.372, 3.968, 23.124], [7.623, 8.891, 24.945], [0.622, 3.647, 24.939], [4.263, 2.639, 15.016], [9.372, 7.746, 24.513], [7.55, 5.362, 21.298], [4.059, 0.162, 21.301], [7.672, 0.058, 21.278], [9.257, 2.893, 19.181], [4.154, 2.587, 20.804], [9.437, 6.808, 20.77], [4.122, 10.337, 23.421], [1.297, 6.208, 18.85], [9.375, 6.498, 22.926], [0.439, 4.19, 19.373], [7.623, 10.339, 23.423], [5.874, 3.973, 23.126], [7.624, 1.205, 24.898], [2.373, 2.5, 24.521], [0.622, 10.337, 23.422], [9.376, 3.969, 23.122], [7.626, 5.085, 23.402], [0.626, 1.204, 24.898], [4.12, 8.889, 24.941], [9.421, 1.504, 20.779], [4.124, 1.203, 24.896], [7.301, 9.088, 17.133], [1.015, 3.837, 17.415], [2.51, 0.8, 15.833], [0.679, 0.087, 21.249], [5.873, 9.227, 23.134], [7.626, 3.648, 24.936], [5.873, 1.254, 22.939], [5.872, 7.745, 24.512], [0.69, 2.593, 20.762], [7.654, 9.382, 19.56], [6.124, 0.144, 19.221], [4.122, 5.084, 23.404], [2.371, 9.223, 23.13], [2.009, 6.192, 16.058], [9.373, 1.25, 22.94], [6.013, 5.289, 19.249], [7.62, 6.45, 24.876], [6.082, 2.808, 19.178], [2.464, 1.493, 20.929], [0.441, 5.299, 21.261], [4.261, 5.407, 21.255], [4.122, 3.646, 24.937], [7.645, 3.993, 19.771], [0.526, 9.36, 19.534], [5.936, 6.637, 20.746], [10.478, 6.911, 12.925], [9.617, 6.617, 16.62], [6.165, 7.603, 17.183], [1.959, 0.661, 19.03], [3.637, 2.417, 17.908], [7.473, 6.258, 14.671], [3.768, 5.063, 17.567], [1.633, 8.884, 17.88], [10.02, 0.826, 14.781], [3.286, 0.584, 17.635], [6.176, 7.887, 19.086], [6.687, 1.579, 16.502], [9.389, 0.138, 19.269], [7.129, 4.573, 14.019], [2.484, 4.349, 16.317], [9.182, 5.403, 19.296], [4.396, 8.169, 16.901], [8.537, 3.619, 14.723]]}, "structure_after_r2SCAN": {"cell_angstrom": [10.5, 10.5, 30.0], "elements": "O Si O Si O O Si Si O Si O Si O O O O Si O O O O Si Si O O O Si O O O O O Si O O O O Si O O O O Si O O Si Si Si O O O Si O O Si O O O O O O Si Si O O O O O Si Si Si Si O Hf O O Hf O O O Hf Hf O O O Hf O Hf O Hf O O Hf O O O O Hf O O O O O Hf Hf O O Hf Hf O O Hf Hf O Hf O O Hf O O O O O O O O Hf O Hf O Hf O O O O O O Hf O O O Hf Hf Hf Cs Cs Te O O O O O Cs Te O Cs O Te Te O O O", "tags": "001110000111110001010111100110010101011101101011111100110110000000000011112222222112121111212222121111112121222222222121111222211122121211112111111111111111111111", "positions_angstrom": [[10.264, 2.8, 5.332], [2.263, 7.018, 6.877], [4.37, 5.89, 12.351], [7.913, 10.357, 11.945], [4.212, 7.629, 10.462], [3.798, 2.827, 8.122], [10.419, 5.594, 7.372], [8.931, 3.667, 5.841], [3.517, 6.931, 5.874], [5.002, 7.309, 11.864], [5.472, 1.863, 9.787], [4.09, 2.708, 9.703], [7.709, 4.814, 12.107], [4.824, 10.187, 10.875], [2.628, 7.058, 8.457], [5.298, 7.05, 7.698], [6.586, 6.3, 8.29], [8.823, 9.212, 12.465], [7.691, 7.498, 8.355], [8.879, 6.526, 10.491], [1.378, 5.684, 6.694], [1.968, 2.55, 11.888], [5.041, 10.055, 12.499], [9.117, 2.328, 9.733], [0.338, 0.429, 10.698], [4.754, 1.205, 6.18], [3.985, 2.627, 6.517], [7.332, 10.428, 10.363], [1.909, 1.595, 13.188], [5.816, 10.239, 8.151], [1.142, 0.468, 5.963], [4.732, 8.505, 12.893], [9.658, 3.0, 8.403], [4.079, 0.352, 13.482], [2.437, 2.69, 5.969], [2.58, 3.974, 12.383], [10.167, 6.987, 8.149], [7.443, 5.98, 11.047], [4.194, 4.214, 10.31], [6.538, 0.057, 12.844], [7.506, 3.908, 5.055], [1.649, 8.564, 10.47], [5.88, 0.272, 9.742], [3.308, 9.922, 7.273], [0.421, 2.832, 11.512], [5.055, 7.336, 6.11], [0.539, 9.596, 9.832], [9.064, 7.501, 9.2], [6.558, 5.58, 9.735], [8.735, 1.311, 12.082], [9.591, 8.912, 9.705], [3.358, 5.016, 11.442], [1.452, 8.335, 6.369], [1.031, 9.946, 8.369], [2.681, 7.384, 10.013], [2.879, 2.05, 10.615], [5.306, 8.948, 5.887], [2.241, 6.025, 10.809], [6.59, 7.218, 11.662], [5.923, 6.235, 5.245], [10.247, 4.506, 8.555], [1.723, 9.815, 6.947], [6.281, 4.722, 5.816], [6.855, 5.044, 7.305], [4.933, 3.802, 5.888], [8.547, 2.899, 7.224], [9.44, 5.187, 6.151], [0.447, 2.175, 7.818], [0.943, 2.064, 6.248], [4.836, 10.209, 6.845], [3.066, 1.285, 14.325], [9.869, 1.704, 11.022], [8.636, 7.83, 18.565], [1.874, 6.914, 17.135], [-0.085, 6.137, 24.226], [-0.09, 8.578, 24.287], [8.664, 2.19, 23.865], [1.661, 6.186, 22.267], [3.41, 6.135, 24.224], [1.662, 0.938, 22.283], [1.661, 7.432, 23.856], [3.666, 3.703, 18.764], [6.982, 2.274, 20.535], [8.661, 8.911, 22.474], [6.922, 7.561, 20.403], [5.164, 2.19, 23.865], [1.725, 3.958, 19.298], [5.182, 1.056, 20.137], [0.054, 7.511, 20.226], [1.558, 5.94, 20.089], [5.158, 6.19, 22.266], [2.714, 7.066, 18.937], [-0.086, 4.773, 22.749], [1.662, 3.656, 22.468], [6.913, 8.578, 24.289], [-0.088, 3.335, 24.284], [3.792, 2.52, 14.969], [8.662, 7.434, 23.858], [6.872, 5.042, 20.646], [3.364, -0.117, 20.61], [6.951, -0.256, 20.615], [8.546, 2.54, 18.488], [3.509, 2.369, 20.342], [8.712, 6.46, 20.116], [3.412, 10.025, 22.765], [0.532, 5.811, 18.178], [8.665, 6.186, 22.27], [-0.266, 3.854, 18.691], [6.913, 10.026, 22.768], [5.164, 3.661, 22.47], [6.913, 0.893, 24.242], [1.662, 2.188, 23.865], [-0.088, 10.025, 22.766], [8.666, 3.656, 22.466], [6.915, 4.772, 22.747], [-0.085, 0.891, 24.242], [3.41, 8.577, 24.286], [8.726, 1.163, 20.116], [3.413, 0.891, 24.241], [6.517, 8.634, 16.575], [0.378, 3.407, 16.758], [2.226, 0.405, 15.476], [-0.092, -0.231, 20.609], [5.163, 8.915, 22.478], [6.916, 3.335, 24.28], [5.163, 0.942, 22.283], [5.161, 7.433, 23.856], [-0.011, 2.248, 20.054], [6.91, 9.035, 18.926], [5.394, -0.144, 18.574], [3.412, 4.772, 22.748], [1.661, 8.911, 22.474], [1.269, 5.848, 15.394], [8.663, 0.937, 22.284], [5.318, 4.998, 18.615], [6.91, 6.138, 24.22], [5.369, 2.504, 18.574], [1.811, 1.263, 20.279], [-0.287, 4.962, 20.601], [3.541, 5.152, 20.578], [3.411, 3.334, 24.281], [6.956, 3.662, 19.113], [-0.214, 9.022, 18.906], [5.268, 6.31, 20.147], [10.72, 7.238, 12.91], [8.805, 6.364, 15.979], [5.343, 7.184, 16.682], [1.318, 0.114, 18.494], [2.911, 1.917, 17.719], [6.354, 5.755, 14.473], [3.014, 4.69, 16.956], [0.723, 8.491, 17.155], [9.753, 0.964, 15.058], [2.842, 0.104, 17.331], [5.289, 7.632, 18.557], [6.243, 1.117, 16.033], [8.653, -0.196, 18.59], [6.55, 4.144, 13.634], [1.799, 4.033, 15.655], [8.471, 5.065, 18.627], [3.62, 7.806, 16.272], [7.859, 3.375, 14.645]]}, "run_times": ["melt and quench of 2 cells with the learned potential PET-MAD, 64 runs (162 atoms): 2,031 to 5,428 s each on 4 vCPUs (AMD EPYC, Intel Xeon).", "r²SCAN relaxation, 127 runs (162 atoms): 138 to 1,164 s each on 16 vCPUs (AMD EPYC, Intel Xeon).", "HSE06 single point, 4 runs (162 atoms): 661 to 1,314 s each on 16 vCPUs (AMD EPYC, Intel Xeon)."]}